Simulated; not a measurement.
{"formula": "Pt3IrS8", "space_group": "R-3m", "property": "Mössbauer parameters", "of": {"nucleus": "193Ir"}, "method": {"name": "r²SCAN+rVV10", "program": "dft", "known_error": "These runs use's own PAW data, which differ from the ground state's."}, "notes": ["Spin–orbit coupling is left out, which can move the gradients at and beside Pt and Ir. In our tests it moved some heavy elements' by next to nothing, and Bi's in Bi₂Se₃ by over half."], "values": {"sites": {"Ir": {"isomer_shift_mm_per_s": -0.21, "quadrupole_splitting_mm_per_s": 2.68, "Vzz_1e21_V_per_m2": 17.4, "asymmetry": 0, "Vzz_axis": "along c"}}}, "structure": {"cell": {"a": 7.054, "c": 16.058}, "sites": [["Pt", "9d", 0.5, 0, 0.5], ["Ir", "3b", 0, 0, 0.5], ["S", "6c", 0, 0, 0.2433], ["S", "18h", 0.1652, 0.8348, 0.577]], "relaxed_in": "r²SCAN+rVV10", "starting_structure": "a calculated one from the Alexandria database"}, "ground_state": {"method": "r²SCAN+rVV10", "program": "dft", "energy_above_hull_meV_per_atom": 63, "magnetic_order": "none"}, "notes_on_the_results": {"notes": ["The parameters are for atoms at rest. Velocities are for the γ ray of 73 keV. The splitting has the sign of eQVzz, for the ground level's tabulated quadrupole moment Q of +751 mb (Stone, IAEA, INDC(NDS)-0833, 2021).", "By Löwdin's projections in the DFT code, Ir's d orbitals hold 7.73 electrons, and dxy + dx²−y² − (dxz + dyz)/2 − dz² is +0.05, with z along the axis of Vzz. These counts move charge from anions to cations, so they compare only between sites with like neighbours, and to about 0.03 electron. A positive imbalance makes Vzz more positive, but uneven p orbitals, which aren't counted, often outweigh it.", "The isomer shift is against Ir metal, from the density at the nucleus by a straight line that is fitted to the measured shifts of 7 sites. So few sites make the known error itself unsure, and five of them are complex ions, which we calculated in salts of our own choice.", "The remaining notes are on the crystal's structure and ground state.", "The ground state's Fermi level lies about 0.3 eV below a gap of about 0.7 eV, with 1 hole between them for every 12 atoms."]}, "run_times": {"this_property": ["r²SCAN+rVV10 single point with electric field gradients (12 atoms, 1,024 k-points): 55 s on 4 vCPUs (Intel Xeon).", "r²SCAN+rVV10 single point with electric field gradients on a coarser k-mesh as a check (12 atoms, 432 k-points): 17 s on 4 vCPUs (Intel Xeon).", "r²SCAN+rVV10 single point (12 atoms, 432 k-points): 10 s on 16 vCPUs (AMD EPYC).", "Together these used 7.5 vCPU-minutes."]}}